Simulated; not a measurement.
{"formula": "Li4CrNbW2O12", "space_group": "P1", "property": "relaxed structure and formation energy", "method": {"name": "r²SCAN+U (U = 1 eV on Cr and 3 eV on W)", "program": "dft", "known_error": "On oxides and halides with a U in our tests, it missed measured formation enthalpies by 0.03 eV per atom and volumes by 1% on average. Its competing phases and elements may have used any of our builds. Put on one zero, their energies agreed within 0.13 meV per atom in nine of ten, but about one magnetic run in fifty ended in another state."}, "notes": ["A learned potential took the relaxation's first steps, and DFT finished it. No distortion of lower symmetry was looked for, except any that an order of spins or orbitals brings, so the crystal may be unstable against one.", "The values with spin–orbit coupling rest on a further run, with no atom moved and the spins started along c. All the others leave it out.", "The hull is built from a list of measured and predicted phases of these elements, in the same method. Most of those were relaxed by a learned potential and then loosely by DFT, which in a few left the potential's cell as it was.", "The energies of the metals with a U, and of O₂, F₂ and Cl₂, each have a shift that is fitted to measured formation enthalpies.", "A label such as Li1 counts that element's sites, in the structure's order.", "Our list of phases has no other structure of this formula, so none was compared.", "The formation energy isn't corrected for spin–orbit coupling.", "In our tests on oxides, the gap in r²SCAN with a U missed measured ones by 0.5 eV on average, and was about as often too wide as too narrow.", "r²SCAN+U can choose the wrong magnetic order, or give one to a crystal that really has none."], "structure": {"cell": {"a": 5.072, "b": 5.401, "c": 7.407, "alpha": 94.66, "beta": 90.03, "gamma": 90.26}, "sites": [["Li", "1a", 0, 0, 0], ["Li", "1a", 0.0079, -0.009, 0.4712], ["Li", "1a", 0.4985, 0.5322, 0.994], ["Li", "1a", 0.5053, 0.6504, 0.3998], ["Cr", "1a", 0.0044, 0.5917, 0.1905], ["Nb", "1a", 0.5049, 0.0666, 0.7119], ["W", "1a", 0.5131, 0.1026, 0.2098], ["W", "1a", 0.9963, 0.5601, 0.6902], ["O", "1a", 0.1202, 0.6039, 0.9289], ["O", "1a", 0.1801, 0.2804, 0.6241], ["O", "1a", 0.2072, 0.9051, 0.2481], ["O", "1a", 0.3085, 0.7833, 0.6231], ["O", "1a", 0.3218, 0.4011, 0.2429], ["O", "1a", 0.371, 0.0994, 0.9455], ["O", "1a", 0.6313, 0.0958, 0.4444], ["O", "1a", 0.6848, 0.4164, 0.7546], ["O", "1a", 0.6939, 0.7988, 0.134], ["O", "1a", 0.8011, 0.2832, 0.1267], ["O", "1a", 0.8234, 0.9094, 0.7531], ["O", "1a", 0.8867, 0.6125, 0.4502]], "relaxed_in": "r²SCAN+U (U = 1 eV on Cr and 3 eV on W)", "before_relaxation": {"source": "a calculated one from the Alexandria database", "space_group": "P1", "cell": {"a": 5.172, "b": 5.48, "c": 7.537, "alpha": 94.44, "beta": 90.04, "gamma": 90.26}, "sites": [["Li", "1a", 0, 0, 0], ["Li", "1a", 0.0051, 0.0031, 0.4679], ["Li", "1a", 0.4979, 0.5348, 0.9918], ["Li", "1a", 0.5054, 0.6528, 0.4017], ["Cr", "1a", 0.0038, 0.5898, 0.1918], ["Nb", "1a", 0.5056, 0.0763, 0.7082], ["W", "1a", 0.5097, 0.1004, 0.2045], ["W", "1a", 0.9992, 0.5703, 0.6908], ["O", "1a", 0.1183, 0.605, 0.9316], ["O", "1a", 0.1805, 0.2825, 0.6275], ["O", "1a", 0.2048, 0.9055, 0.2484], ["O", "1a", 0.3041, 0.7859, 0.6266], ["O", "1a", 0.3236, 0.4023, 0.2434], ["O", "1a", 0.375, 0.0989, 0.946], ["O", "1a", 0.6251, 0.0914, 0.4443], ["O", "1a", 0.6861, 0.4143, 0.7545], ["O", "1a", 0.6936, 0.7975, 0.1347], ["O", "1a", 0.8023, 0.282, 0.129], ["O", "1a", 0.8184, 0.9065, 0.7521], ["O", "1a", 0.8855, 0.6111, 0.4507]]}}, "values": {"formation_energy_eV_per_atom": -2.46, "energy_above_hull_meV_per_atom": 27, "band_gap_eV": 2.28, "density_g_per_cm3": 6.01, "volume_Å3_per_atom": 10.11, "magnetic_order": "antiferromagnetic", "kind_of_order_is_decided_in_this_method": true, "net_moment_μB_per_formula_unit": 0.0, "band_gap_with_spin_orbit_eV": 2.19, "dimensions_of_bonding": 3, "is_polar": true, "nearest_neighbours_Å": {"W–O": 1.81, "Nb–O": 1.85, "Li–O": 1.94, "Cr–O": 1.97}, "neighbours": {"Li1 and Li2": "6 O at 1.96 to 2.36 Å [LiO₆ octahedron, uneven bonds, angles 72 to 117°]", "Li3": "6 O at 1.97 to 2.42 Å [LiO₆ octahedron, uneven bonds, angles 69 to 117°]", "Li4": "6 O (3 at 1.94 to 2.02 and 3 at 2.38 to 2.48 Å) [LiO₆ octahedron, uneven bonds, angles 68 to 120°]", "Cr": "6 O at 1.97 to 2.03 Å [CrO₆ octahedron]", "Nb": "6 O at 1.85 to 2.15 Å [NbO₆ octahedron, uneven bonds, angles 82 to 100°]", "W1 and W2": "6 O at 1.81 to 2.10 Å [WO₆ octahedron, uneven bonds, angles 81 to 99°]", "O1 and O12": "1 W at 1.87 to 1.91 Å, 2 Li at 1.98 to 2.25 Å and 1 Cr at 2.01 to 2.03 Å", "O2 and O8": "1 W at 1.81 to 1.84 Å, 1 Li at 2.05 to 2.06 Å and 1 Nb at 2.09 to 2.15 Å", "O3": "1 W at 1.91 Å, 3 Li (1 at 1.96, 1 at 2.21 and 1 at 2.39 Å) and 1 Cr at 1.99 Å", "O4": "1 Nb at 1.89 Å, 2 Li at 2.02 and 2.25 Å and 1 W at 2.07 Å", "O5 and O10": "1 W at 1.88 Å, 2 Li (1 at 1.94 to 2.00 and 1 at 2.22 to 2.32 Å) and 1 Cr at 1.97 to 1.98 Å", "O6 and O11": "1 Nb at 1.85 to 1.86 Å, 2 Li (1 at 2.00 to 2.06 and 1 at 2.36 to 2.42 Å) and 1 W at 2.08 to 2.10 Å", "O7": "1 W at 1.84 Å, 2 Li at 2.01 and 2.48 Å and 1 Nb at 2.10 Å", "O9": "1 W at 1.93 Å, 3 Li (1 at 1.97, 1 at 2.18 and 1 at 2.38 Å) and 1 Cr at 2.00 Å"}, "shortest_distances_of_other_pairs_Å": {"Li–Cr": 2.71, "Li–W": 2.92, "Li–Li": 3.02, "Li–Nb": 3.09, "Cr–W": 3.63, "Nb–W": 3.65}, "lowest_mixture_of_other_formulas": [{"formula": "Li2WO4", "space_group": "I4_1/amd", "share_of_atoms": 0.467, "formation_energy_eV_per_atom": -2.369, "structure_is_from": "the Materials Project"}, {"formula": "LiNbO3", "space_group": "R3c", "share_of_atoms": 0.25, "formation_energy_eV_per_atom": -2.885, "structure_is_from": "the Materials Project"}, {"formula": "LiCrW2O8", "space_group": "C2/c", "share_of_atoms": 0.2, "formation_energy_eV_per_atom": -2.31, "structure_is_from": "the Materials Project"}, {"formula": "Cr2O3", "space_group": "R-3c", "share_of_atoms": 0.083, "formation_energy_eV_per_atom": -2.375, "structure_is_from": "the Materials Project"}], "energy_above_that_mixture_meV_per_atom": 27}, "notes_on_the_results": {"notes": ["Through its 6 O, each Li shares faces with 0 to 1 Cr and 0 to 1 W, edges with 0 to 3 Li, 0 to 2 Cr, 0 to 2 Nb and 0 to 3 W, and corners with 2 to 8 Li (Li–O–Li 114 to 151°), 0 to 1 Cr, 0 to 2 Nb and 0 to 3 W. Through its 6 O, Cr shares a face with 1 Li, edges with 5 Li, and corners with 1 Li and 6 W. Through its 6 O, Nb shares edges with 4 Li, and corners with 2 Li and 6 W. Through its 6 O, W1 shares faces with 2 Li, edges with 2 Li, and corners with 4 Li, 4 Cr and 2 Nb. Through its 6 O, W2 shares a face with 1 Li, an edge with 1 Li, and corners with 5 Li, 2 Cr and 4 Nb.", "The formation energy is relative to bcc Li, Cr's fitted energy, bcc Nb, W's fitted energy and O₂'s fitted energy.", "Occupations of the d shells' natural orbitals, out of 1 for each spin, with U = 1 eV on Cr and 3 eV on W: Cr, majority 0.98, 0.97 × 2, 0.30, 0.29 and minority 0.24, 0.23, 0.10, 0.09 × 2; W1, 0.40, 0.39, 0.36, 0.33, 0.32 in both spins; W2, 0.40, 0.39, 0.35, 0.33, 0.32 in both spins.", "Whether the band gap is direct is left open, since the calculated cell, of 40 atoms, is nearly 4 copies of a smaller one, whose bands it folds together."]}, "run_times": {"relaxation_and_ground_state": ["The learned potential PET-OMat, first guess at the structure, which DFT may not use (20 atoms): 15 s on 4 vCPUs (Intel Xeon).", "r²SCAN+U single point, 16 runs (spin-polarised): from 10 s (20 atoms, 54 k-points, light settings) to 1.7 min (40 atoms, 96 k-points) on 16 vCPUs (Intel Xeon), summing to 7.6 min.", "r²SCAN+U single point (20 atoms, 54 k-points, light settings): 21 s on 4 vCPUs (Intel Xeon).", "r²SCAN+U relaxation (20 atoms, 54 k-points, spin-polarised, 10 steps): 33 s on 16 vCPUs (Intel Xeon).", "r²SCAN+U single point with band energies, 3 runs (40 atoms, spin-polarised): from 27 s (18 k-points, bands at 14 k-points) to 2.6 min (96 k-points, bands at 125 k-points) on 16 vCPUs (Intel Xeon), summing to 4.9 min.", "r²SCAN+U+SOC single point with band energies (40 atoms, 18 k-points, bands at 14 k-points): 41 s on 16 vCPUs (Intel Xeon).", "Together these used 3.7 vCPU-hours."]}}